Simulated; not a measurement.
{"formula": "MnFe3Co4", "space_group": "P4/mmm", "property": "magnetic ground state among collinear orders", "method": {"name": "r²SCAN", "program": "dft", "known_error": "On metals of V to Ni other than oxides and halides in our tests, it told rightly whether a magnet has a net moment or is an antiferromagnet in 82 of 96, made strong magnets' net moments 14% too large on average, and gave moments to 13 of 22 that have no magnetic order. Its competing phases and elements may have used one too. Put on one zero, their energies agreed within 0.13 meV per atom in nine of ten, but about one magnetic run in fifty ended in another state."}, "notes": ["The moments are spins alone, and a site's is that within a sphere whose radius is about 0.4 of its atom's shortest bond.", "A label such as Fe1 counts that element's sites, in the structure's order.", "The polarisation is averaged over about 0.1 eV.", "Moments that are too large can reverse the polarisation's sign, as they do in iron.", "In our tests r²SCAN made most magnetic metals' net moments too large, a few by over half. A weak moment can be several times too large, and even a large one may not be real."], "caution": "Some of these results are doubtful; see the notes after them.", "values": {"magnetic_order": "ferromagnetic", "kind_of_order_is_decided_in_this_method": true, "net_moment_μB_per_formula_unit": 18.92, "magnetisation_T": 2.4, "site_moments_μB": {"Mn": 3.34, "Fe1": 3.04, "Fe2": 3.07, "Fe3": 3.03, "Co": 1.85}, "spin_polarisation_at_fermi_level_percent": 68, "list_of_orders": [{"order": "parallel spins", "energy_meV_per_magnetic_atom": 0}, {"order": "Fe and Co opposed to Mn (spins opposed in none of the Co–Fe1 pairs at 2.45 Å, none of the Co–Fe3 pairs at 2.45 Å, all of the Co–Mn pairs at 2.48 Å and none of the Co–Fe2 pairs at 2.48 Å)", "energy_meV_per_magnetic_atom": 189}, {"order": "parallel spins on Mn, Fe1, Fe2 and Co with Fe3 opposed (0.8 to 3.1 μB on Fe)", "energy_meV_per_magnetic_atom": 240}, {"order": "spins opposed in all of the Co–Fe1 pairs at 2.45 Å, none of the Co–Fe3 pairs at 2.45 Å, all of the Co–Mn pairs at 2.48 Å and none of the Co–Fe2 pairs at 2.48 Å", "energy_meV_per_magnetic_atom": 425}]}, "structure": {"cell": {"a": 4.022, "c": 5.69}, "sites": [["Mn", "1a", 0, 0, 0], ["Fe", "1b", 0, 0, 0.5], ["Fe", "1c", 0.5, 0.5, 0], ["Fe", "1d", 0.5, 0.5, 0.5], ["Co", "4i", 0, 0.5, 0.2547]], "relaxed_in": "r²SCAN", "starting_structure": "a calculated one from the Alexandria database"}, "ground_state": {"method": "r²SCAN", "program": "dft", "energy_above_hull_meV_per_atom": 0}, "notes_on_the_results": {"notes": ["By their coarse meshes of k-points, the list's energies can be several meV off.", "This is the lowest state found from 27 collinear starts. The list's distances and energies, per Mn or Fe or Co atom, are from rougher runs with fewer k-points, on the structure relaxed from parallel spins. With the two compared states relaxed and with the full k-points, the best other state lies 180 meV per Mn or Fe or Co atom higher. The list leaves out further states, from +240 up."]}}